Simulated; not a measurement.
{"material": "monolayer BiOBr on RuAl(110)", "family": "contacts to monolayer semiconductors", "design": {"channel": "BiOBr", "contact": "RuAl", "face": null}, "system": "monolayer BiOBr on RuAl(110)", "channel": "BiOBr", "contact": "RuAl", "contact_structure": "B2", "contact_face": "(110)", "method": "One unstrained sheet on a slab of the contact, relaxed in r²SCAN+rVV10 by our DFT code, with 0.1 eV of Gaussian smearing, from a structure that the learned potential PET-MAD had chosen and relaxed. The Fermi level and the electrostatic potential are from r²SCAN+rVV10 single points in our DFT code. The work of separation is from r²SCAN+rVV10 single points on the whole and its two parts, in our DFT code. The free sheet's HSE06 band edges, from our DFT code, with spin–orbit shifts from HSE06 runs with and without the coupling in our DFT code, are placed by the electrostatic potential at the sheet's innermost atoms. The values are the cells' weighted mean. The check against measurements used spin–orbit shifts from r²SCAN+rVV10 in VASP, and wasn't repeated with the shifts that are used here.", "check_against_measurements": {"summary": "Against published spectra of 18 monolayers on clean conductors (such as those of Bruix et al.), hole barriers were 0.20 eV off (root mean square, and 0.64 at worst), and the change from one channel to another 0.13 eV off, while three monolayer transistors' electron barriers (Xing et al. and Liu et al.) were 0.16 to 0.63 eV under the calculated ones. The change from one contact to another is much less sure: in those spectra it was 0.23 eV off, no better than predicting no change (0.20), and in devices, mostly of thicker flakes that were calculated as one sheet, it was 0.34 eV off against 0.42, a gain that rests on one laboratory's series, with only 5 of 14 large calculated changes measured at half their size or more. One more measured contact gave no result, as its relaxation didn't settle. A later comparison, with one spectrum each of MoSSe, WSSe, PtTe₂, phosphorene, arsenene and PbI₂ (such as that of Sakano et al.), was worse: their hole barriers were 0.38 eV off (0.73 for phosphorene), and a change of channel 0.41 eV, against 0.73 for predicting none. Beyond those, only the dichalcogenides of Mo and W, PtSe₂, InSe and GaSe were compared. The other properties, the metallic compounds and most of the other contacts weren't.", "properties": {"electron barrier": {"bar": "missed, with an error of 0.23 eV in a change of contact in spectra, against 0.20 for predicting no change, though it met the bar in devices and, over all the spectra, for a change of channel", "least_change_taken_as_resolved": "0.45 eV"}, "hole barrier": {"bar": "missed, with an error of 0.23 eV in a change of contact in spectra, against 0.20 for predicting no change, though it met the bar in devices and, over all the spectra, for a change of channel", "least_change_taken_as_resolved": "0.45 eV"}}, "failed": {"a barrier's change between two contacts, against spectra": "an error in a change of 0.23 eV, against a bar of 0.40 and 0.20 for predicting no change, though it beat that against devices"}}, "limits": "This is an ideal, clean and static contact to an undoped sheet, unlike a metal that is evaporated straight onto one. The free sheet's edges are moved rigidly, which leaves out the contact's screening of the gap and the mixing of their states. Barriers read from transistors can be far lower. Only pure Fe, Co and Ni have spin, and no charge density wave is looked for, though a contact's free top layer can relax into one. The sheet can shift one thin slab's work function by up to about 0.3 eV.", "caution": "Some of these results are doubtful; see the notes after them.", "definitions": "The electron barrier is the sheet's conduction edge less the Fermi level, and the hole barrier the Fermi level less its valence edge. The spacing is between the two facing planes of atoms. The work of separation parts the two without letting either relax.", "free_sheet": {"structure": "matlockite type", "lattice_A": [3.898, 3.898], "ionisation_energy_eV": 7.879, "electron_affinity_eV": 4.886}, "values": {"electron_barrier_eV": -0.515, "hole_barrier_eV": 3.509, "work_function_of_slab_underside_eV": 4.816, "vacuum_level_change_on_adding_sheet_eV": -0.419, "rigid_work_of_separation_J_per_m2": 0.533, "spacing_between_outer_planes_A": 2.785}, "cells": [{"contact_thickness": "5 planes", "contact_strains": [0.0355, -0.0237], "area_A2": 75.99, "weight": 0.5, "values": {"electron_barrier_eV": -0.512, "hole_barrier_eV": 3.505, "work_function_of_slab_underside_eV": 4.817, "vacuum_level_change_on_adding_sheet_eV": -0.415, "rigid_work_of_separation_J_per_m2": 0.534, "spacing_between_outer_planes_A": 2.78}, "largest_force_eV_per_A": 0.026, "structure_from_learned_potential": {"cell_A": [[3.898, 7.797, 0.0], [-7.797, 3.898, 0.0], [0.0, 0.0, 30.89]], "symbols": ["Bi", "Br", "Bi", "O", "O", "Br", "Bi", "Br", "Bi", "O", "O", "Br", "Bi", "Br", "Bi", "O", "O", "Br", "Bi", "Br", "Bi", "O", "O", "Br", "Bi", "Br", "Bi", "O", "O", "Br", "Ru", "Ru", "Ru", "Ru", "Ru", "Ru", "Al", "Al", "Al", "Al", "Al", "Al", "Ru", "Ru", "Ru", "Ru", "Ru", "Ru", "Al", "Al", "Al", "Al", "Al", "Al", "Ru", "Ru", "Ru", "Ru", "Ru", "Ru", "Al", "Al", "Al", "Al", "Al", "Al", "Ru", "Ru", "Ru", "Ru", "Ru", "Ru", "Al", "Al", "Al", "Al", "Al", "Al", "Ru", "Ru", "Ru", "Ru", "Ru", "Ru", "Al", "Al", "Al", "Al", "Al", "Al"], "positions_A": [[-0.703, 10.785, 22.292], [1.248, 12.727, 23.888], [1.235, 12.735, 19.784], [-0.702, 12.737, 21.021], [1.231, 10.784, 21.012], [-0.772, 10.705, 18.072], [-0.701, 14.69, 22.288], [1.25, 16.628, 23.89], [1.244, 16.645, 19.78], [-0.688, 16.641, 21.007], [1.238, 14.675, 20.998], [-0.702, 14.744, 17.918], [3.197, 6.892, 22.287], [5.144, 8.839, 23.888], [5.152, 8.834, 19.782], [3.203, 8.836, 21.017], [5.149, 6.889, 21.002], [3.286, 7.039, 18.069], [3.201, 10.791, 22.281], [5.142, 12.736, 23.886], [5.15, 12.738, 19.783], [3.191, 12.736, 20.998], [5.159, 10.804, 21.019], [3.175, 10.792, 18.235], [3.188, 14.683, 22.278], [5.144, 16.628, 23.88], [5.146, 16.634, 19.788], [3.184, 16.626, 21.01], [5.152, 14.677, 21.011], [3.233, 14.558, 18.11], [2.012, 3.882, 15.444], [-0.017, 0.007, 15.469], [-0.666, 5.217, 15.442], [-2.592, 1.29, 15.364], [-3.311, 6.515, 15.441], [-5.16, 2.584, 15.488], [-3.522, 9.142, 15.317], [-5.57, 5.135, 15.313], [1.616, 6.457, 15.324], [-0.299, 2.617, 15.35], [-0.995, 7.807, 15.331], [-2.914, 3.933, 15.325], [2.924, 5.848, 13.283], [0.975, 1.949, 13.283], [0.325, 7.147, 13.283], [-1.624, 3.249, 13.283], [-2.274, 8.447, 13.283], [-4.223, 4.548, 13.283], [-6.497, 3.249, 13.333], [-4.548, 7.147, 13.333], [-1.3, 0.65, 13.333], [0.65, 4.548, 13.333], [-3.898, 1.949, 13.333], [-1.949, 5.848, 13.333], [0.0, 0.0, 11.203], [1.949, 3.898, 11.203], [-2.599, 1.3, 11.203], [-0.65, 5.198, 11.203], [-5.198, 2.599, 11.203], [-3.249, 6.497, 11.203], [-5.523, 5.198, 11.188], [-3.574, 9.096, 11.188], [-0.325, 2.599, 11.188], [1.624, 6.497, 11.188], [-2.924, 3.898, 11.188], [-0.975, 7.797, 11.188], [0.975, 1.949, 9.098], [2.924, 5.848, 9.098], [-1.624, 3.249, 9.098], [0.325, 7.147, 9.098], [-4.223, 4.548, 9.098], [-2.274, 8.447, 9.098], [-4.548, 7.147, 9.084], [-6.497, 3.249, 9.084], [0.65, 4.548, 9.084], [-1.3, 0.65, 9.084], [-1.949, 5.848, 9.084], [-3.898, 1.949, 9.084], [1.949, 3.898, 7.003], [0.0, 0.0, 7.003], [-0.65, 5.198, 7.003], [-2.599, 1.3, 7.003], [-3.249, 6.497, 7.003], [-5.198, 2.599, 7.003], [-3.574, 9.096, 7.0], [-5.523, 5.198, 7.0], [1.624, 6.497, 7.0], [-0.325, 2.599, 7.0], [-0.975, 7.797, 7.0], [-2.924, 3.898, 7.0]]}, "structure_after_dft": {"cell_A": [[3.898, 7.797, 0.0], [-7.797, 3.898, 0.0], [0.0, 0.0, 30.89]], "symbols": ["Bi", "Br", "Bi", "O", "O", "Br", "Bi", "Br", "Bi", "O", "O", "Br", "Bi", "Br", "Bi", "O", "O", "Br", "Bi", "Br", "Bi", "O", "O", "Br", "Bi", "Br", "Bi", "O", "O", "Br", "Ru", "Ru", "Ru", "Ru", "Ru", "Ru", "Al", "Al", "Al", "Al", "Al", "Al", "Ru", "Ru", "Ru", "Ru", "Ru", "Ru", "Al", "Al", "Al", "Al", "Al", "Al", "Ru", "Ru", "Ru", "Ru", "Ru", "Ru", "Al", "Al", "Al", "Al", "Al", "Al", "Ru", "Ru", "Ru", "Ru", "Ru", "Ru", "Al", "Al", "Al", "Al", "Al", "Al", "Ru", "Ru", "Ru", "Ru", "Ru", "Ru", "Al", "Al", "Al", "Al", "Al", "Al"], "positions_A": [[-0.681, 10.802, 22.286], [1.272, 12.752, 23.86], [1.267, 12.751, 19.794], [-0.685, 12.748, 21.024], [1.254, 10.802, 21.026], [-0.744, 10.726, 18.104], [-0.681, 14.699, 22.284], [1.269, 16.631, 23.869], [1.273, 16.652, 19.778], [-0.666, 16.654, 21.014], [1.262, 14.692, 21.015], [-0.651, 14.731, 18.001], [3.224, 6.899, 22.286], [5.162, 8.848, 23.87], [5.166, 8.843, 19.776], [3.227, 8.847, 21.028], [5.169, 6.902, 21.012], [3.294, 7.05, 18.096], [3.221, 10.794, 22.28], [5.158, 12.75, 23.864], [5.163, 12.751, 19.796], [3.218, 12.749, 21.016], [5.179, 10.814, 21.023], [3.195, 10.814, 18.287], [3.215, 14.704, 22.283], [5.172, 16.65, 23.864], [5.172, 16.645, 19.784], [3.206, 16.645, 21.024], [5.18, 14.692, 21.026], [3.245, 14.624, 18.222], [2.011, 3.87, 15.402], [-0.061, 0.017, 15.453], [-0.663, 5.205, 15.399], [-2.596, 1.29, 15.348], [-3.325, 6.527, 15.416], [-5.133, 2.566, 15.466], [-3.517, 9.166, 15.3], [-5.585, 5.106, 15.299], [1.605, 6.444, 15.305], [-0.293, 2.619, 15.331], [-1.009, 7.785, 15.319], [-2.914, 3.943, 15.308], [2.924, 5.848, 13.261], [0.975, 1.949, 13.261], [0.325, 7.147, 13.261], [-1.624, 3.249, 13.261], [-2.274, 8.447, 13.261], [-4.223, 4.548, 13.261], [-6.497, 3.249, 13.313], [-4.548, 7.147, 13.313], [-1.3, 0.65, 13.313], [0.65, 4.548, 13.313], [-3.898, 1.949, 13.313], [-1.949, 5.848, 13.313], [0.0, 0.0, 11.204], [1.949, 3.898, 11.204], [-2.599, 1.3, 11.204], [-0.65, 5.198, 11.204], [-5.198, 2.599, 11.204], [-3.249, 6.497, 11.204], [-5.523, 5.198, 11.175], [-3.574, 9.096, 11.175], [-0.325, 2.599, 11.175], [1.624, 6.497, 11.175], [-2.924, 3.898, 11.175], [-0.975, 7.797, 11.175], [0.975, 1.949, 9.092], [2.924, 5.848, 9.092], [-1.624, 3.249, 9.092], [0.325, 7.147, 9.092], [-4.223, 4.548, 9.092], [-2.274, 8.447, 9.092], [-4.548, 7.147, 9.112], [-6.497, 3.249, 9.112], [0.65, 4.548, 9.112], [-1.3, 0.65, 9.112], [-1.949, 5.848, 9.112], [-3.898, 1.949, 9.112], [1.949, 3.898, 7.021], [0.0, 0.0, 7.021], [-0.65, 5.198, 7.021], [-2.599, 1.3, 7.021], [-3.249, 6.497, 7.021], [-5.198, 2.599, 7.021], [-3.574, 9.096, 7.007], [-5.523, 5.198, 7.007], [1.624, 6.497, 7.007], [-0.325, 2.599, 7.007], [-0.975, 7.797, 7.007], [-2.924, 3.898, 7.007]]}}, {"contact_thickness": "6 planes", "contact_strains": [0.0355, -0.0237], "area_A2": 75.99, "weight": 0.5, "values": {"electron_barrier_eV": -0.518, "hole_barrier_eV": 3.512, "work_function_of_slab_underside_eV": 4.814, "vacuum_level_change_on_adding_sheet_eV": -0.422, "rigid_work_of_separation_J_per_m2": 0.532, "spacing_between_outer_planes_A": 2.79}, "largest_force_eV_per_A": 0.015, "structure_from_learned_potential": {"cell_A": [[3.898, 7.797, 0.0], [-7.797, 3.898, 0.0], [0.0, 0.0, 32.997]], "symbols": ["Bi", "Br", "Bi", "O", "O", "Br", "Bi", "Br", "Bi", "O", "O", "Br", "Bi", "Br", "Bi", "O", "O", "Br", "Bi", "Br", "Bi", "O", "O", "Br", "Bi", "Br", "Bi", "O", "O", "Br", "Ru", "Ru", "Ru", "Ru", "Ru", "Ru", "Al", "Al", "Al", "Al", "Al", "Al", "Ru", "Ru", "Ru", "Ru", "Ru", "Ru", "Al", "Al", "Al", "Al", "Al", "Al", "Ru", "Ru", "Ru", "Ru", "Ru", "Ru", "Al", "Al", "Al", "Al", "Al", "Al", "Ru", "Ru", "Ru", "Ru", "Ru", "Ru", "Al", "Al", "Al", "Al", "Al", "Al", "Ru", "Ru", "Ru", "Ru", "Ru", "Ru", "Al", "Al", "Al", "Al", "Al", "Al", "Ru", "Ru", "Ru", "Ru", "Ru", "Ru", "Al", "Al", "Al", "Al", "Al", "Al"], "positions_A": [[-7.17, 16.015, 24.389], [-5.226, 17.958, 25.996], [-5.222, 17.963, 21.892], [-7.18, 17.96, 23.109], [-5.213, 16.027, 23.125], [-7.201, 16.02, 20.343], [-7.183, 19.908, 24.388], [-5.223, 21.852, 25.99], [-5.226, 21.857, 21.896], [-7.186, 21.851, 23.119], [-5.22, 19.902, 23.12], [-7.147, 19.79, 20.228], [-3.275, 12.111, 24.399], [-1.324, 14.053, 25.996], [-1.338, 14.062, 21.894], [-3.276, 14.063, 23.127], [-1.341, 12.111, 23.12], [-3.355, 12.027, 20.183], [-3.276, 16.014, 24.396], [-1.32, 17.954, 25.997], [-1.33, 17.97, 21.89], [-3.266, 17.966, 23.115], [-1.335, 16.0, 23.108], [-3.287, 16.067, 20.032], [-3.276, 19.912, 24.397], [-1.326, 21.86, 25.995], [-1.322, 21.854, 21.891], [-3.27, 21.855, 23.127], [-1.323, 19.909, 23.113], [-3.196, 20.058, 20.183], [1.888, 3.916, 17.555], [0.037, -0.014, 17.599], [-0.587, 5.183, 17.557], [-2.615, 1.307, 17.584], [-3.264, 6.516, 17.553], [-5.19, 2.59, 17.478], [-3.593, 9.108, 17.441], [-5.513, 5.231, 17.434], [1.676, 6.544, 17.426], [-0.371, 2.539, 17.422], [-0.982, 7.757, 17.431], [-2.897, 3.915, 17.458], [2.924, 5.848, 15.392], [0.975, 1.949, 15.392], [0.325, 7.147, 15.392], [-1.624, 3.249, 15.392], [-2.274, 8.447, 15.392], [-4.223, 4.548, 15.392], [-6.497, 3.249, 15.45], [-4.548, 7.147, 15.45], [-1.3, 0.65, 15.45], [0.65, 4.548, 15.45], [-3.898, 1.949, 15.45], [-1.949, 5.848, 15.45], [0.0, 0.0, 13.329], [1.949, 3.898, 13.329], [-2.599, 1.3, 13.329], [-0.65, 5.198, 13.329], [-5.198, 2.599, 13.329], [-3.249, 6.497, 13.329], [-5.523, 5.198, 13.288], [-3.574, 9.096, 13.288], [-0.325, 2.599, 13.288], [1.624, 6.497, 13.288], [-2.924, 3.898, 13.288], [-0.975, 7.797, 13.288], [0.975, 1.949, 11.182], [2.924, 5.848, 11.182], [-1.624, 3.249, 11.182], [0.325, 7.147, 11.182], [-4.223, 4.548, 11.182], [-2.274, 8.447, 11.182], [-4.548, 7.147, 11.217], [-6.497, 3.249, 11.217], [0.65, 4.548, 11.217], [-1.3, 0.65, 11.217], [-1.949, 5.848, 11.217], [-3.898, 1.949, 11.217], [1.949, 3.898, 9.11], [0.0, 0.0, 9.11], [-0.65, 5.198, 9.11], [-2.599, 1.3, 9.11], [-3.249, 6.497, 9.11], [-5.198, 2.599, 9.11], [-3.574, 9.096, 9.074], [-5.523, 5.198, 9.074], [1.624, 6.497, 9.074], [-0.325, 2.599, 9.074], [-0.975, 7.797, 9.074], [-2.924, 3.898, 9.074], [2.924, 5.848, 7.0], [0.975, 1.949, 7.0], [0.325, 7.147, 7.0], [-1.624, 3.249, 7.0], [-2.274, 8.447, 7.0], [-4.223, 4.548, 7.0], [-6.497, 3.249, 7.01], [-4.548, 7.147, 7.01], [-1.3, 0.65, 7.01], [0.65, 4.548, 7.01], [-3.898, 1.949, 7.01], [-1.949, 5.848, 7.01]]}, "structure_after_dft": {"cell_A": [[3.898, 7.797, 0.0], [-7.797, 3.898, 0.0], [0.0, 0.0, 32.997]], "symbols": ["Bi", "Br", "Bi", "O", "O", "Br", "Bi", "Br", "Bi", "O", "O", "Br", "Bi", "Br", "Bi", "O", "O", "Br", "Bi", "Br", "Bi", "O", "O", "Br", "Bi", "Br", "Bi", "O", "O", "Br", "Ru", "Ru", "Ru", "Ru", "Ru", "Ru", "Al", "Al", "Al", "Al", "Al", "Al", "Ru", "Ru", "Ru", "Ru", "Ru", "Ru", "Al", "Al", "Al", "Al", "Al", "Al", "Ru", "Ru", "Ru", "Ru", "Ru", "Ru", "Al", "Al", "Al", "Al", "Al", "Al", "Ru", "Ru", "Ru", "Ru", "Ru", "Ru", "Al", "Al", "Al", "Al", "Al", "Al", "Ru", "Ru", "Ru", "Ru", "Ru", "Ru", "Al", "Al", "Al", "Al", "Al", "Al", "Ru", "Ru", "Ru", "Ru", "Ru", "Ru", "Al", "Al", "Al", "Al", "Al", "Al"], "positions_A": [[-7.154, 16.022, 24.4], [-5.208, 17.979, 25.981], [-5.209, 17.976, 21.918], [-7.155, 17.977, 23.138], [-5.195, 16.04, 23.143], [-7.17, 16.046, 20.404], [-7.158, 19.931, 24.403], [-5.206, 21.874, 25.981], [-5.203, 21.872, 21.905], [-7.167, 21.872, 23.144], [-5.194, 19.921, 23.146], [-7.137, 19.861, 20.351], [-3.258, 12.129, 24.406], [-1.307, 14.076, 25.979], [-1.311, 14.082, 21.916], [-3.262, 14.076, 23.144], [-1.322, 12.129, 23.145], [-3.325, 12.046, 20.216], [-3.259, 16.027, 24.406], [-1.307, 17.966, 25.987], [-1.304, 17.978, 21.899], [-3.244, 17.982, 23.137], [-1.315, 16.02, 23.138], [-3.226, 16.05, 20.13], [-3.252, 19.924, 24.406], [-1.308, 21.882, 25.987], [-1.309, 21.868, 21.897], [-3.248, 21.872, 23.149], [-1.307, 19.926, 23.131], [-3.185, 20.072, 20.21], [1.868, 3.93, 17.524], [0.07, -0.036, 17.57], [-0.584, 5.169, 17.505], [-2.662, 1.321, 17.558], [-3.262, 6.502, 17.494], [-5.196, 2.589, 17.446], [-3.613, 9.079, 17.44], [-5.512, 5.247, 17.425], [1.685, 6.575, 17.417], [-0.39, 2.502, 17.417], [-0.993, 7.739, 17.422], [-2.89, 3.92, 17.451], [2.924, 5.848, 15.383], [0.975, 1.949, 15.383], [0.325, 7.147, 15.383], [-1.624, 3.249, 15.383], [-2.274, 8.447, 15.383], [-4.223, 4.548, 15.383], [-6.497, 3.249, 15.405], [-4.548, 7.147, 15.405], [-1.3, 0.65, 15.405], [0.65, 4.548, 15.405], [-3.898, 1.949, 15.405], [-1.949, 5.848, 15.405], [0.0, 0.0, 13.297], [1.949, 3.898, 13.297], [-2.599, 1.3, 13.297], [-0.65, 5.198, 13.297], [-5.198, 2.599, 13.297], [-3.249, 6.497, 13.297], [-5.523, 5.198, 13.299], [-3.574, 9.096, 13.299], [-0.325, 2.599, 13.299], [1.624, 6.497, 13.299], [-2.924, 3.898, 13.299], [-0.975, 7.797, 13.299], [0.975, 1.949, 11.198], [2.924, 5.848, 11.198], [-1.624, 3.249, 11.198], [0.325, 7.147, 11.198], [-4.223, 4.548, 11.198], [-2.274, 8.447, 11.198], [-4.548, 7.147, 11.19], [-6.497, 3.249, 11.19], [0.65, 4.548, 11.19], [-1.3, 0.65, 11.19], [-1.949, 5.848, 11.19], [-3.898, 1.949, 11.19], [1.949, 3.898, 9.1], [0.0, 0.0, 9.1], [-0.65, 5.198, 9.1], [-2.599, 1.3, 9.1], [-3.249, 6.497, 9.1], [-5.198, 2.599, 9.1], [-3.574, 9.096, 9.108], [-5.523, 5.198, 9.108], [1.624, 6.497, 9.108], [-0.325, 2.599, 9.108], [-0.975, 7.797, 9.108], [-2.924, 3.898, 9.108], [2.924, 5.848, 7.015], [0.975, 1.949, 7.015], [0.325, 7.147, 7.015], [-1.624, 3.249, 7.015], [-2.274, 8.447, 7.015], [-4.223, 4.548, 7.015], [-6.497, 3.249, 7.014], [-4.548, 7.147, 7.014], [-1.3, 0.65, 7.014], [0.65, 4.548, 7.014], [-3.898, 1.949, 7.014], [-1.949, 5.848, 7.014]]}}], "notes_on_the_results": {"notes": ["in the slab's own method the sheet's conduction edge lies at −0.34 eV from the Fermi level, so with 0.1 eV of smearing electrons enter that band and hold the Fermi level there; the electron barrier uses HSE06's edge with its spin–orbit shift, which lies at −0.18 eV from that one", "a negative electron barrier means that there is none, and its size is overstated, by up to 0.18 eV, since in the slab's own method, which has no spin–orbit coupling, that band begins to fill so much later", "some of the sheet's atoms lie about a bond's length from the contact's, so mixed states may lie in its gap"]}, "run_times": ["starting structure from the learned potential PET-MAD, 2 runs (90 to 102 atoms): 62 to 65 s each on 16 vCPUs (AMD EPYC).", "r²SCAN+rVV10 relaxation in our DFT code (90 atoms): 440 s on 16 vCPUs (AMD EPYC).", "r²SCAN+rVV10 single point in our DFT code, 2 runs (90 to 102 atoms): 127 to 159 s each on 60 vCPUs (Intel Xeon).", "r²SCAN+rVV10 single points on the whole and its two parts in our DFT code (90 atoms): 280 s on 16 vCPUs (Intel Xeon).", "r²SCAN+rVV10 relaxation in our DFT code (102 atoms): 382 s on 60 vCPUs (Intel Xeon).", "r²SCAN+rVV10 single points on the whole and its two parts in our DFT code (102 atoms): 167 s on 60 vCPUs (Intel Xeon).", "HSE06 run on the free sheet of BiOBr for its spin–orbit shifts, without the coupling, started from r²SCAN, in our DFT code (6 atoms): 557 s on 16 vCPUs (Intel Xeon).", "HSE06 run on the free sheet of BiOBr for its spin–orbit shifts, with the coupling, started from r²SCAN, in our DFT code (6 atoms): 3,389 s on 16 vCPUs (Intel Xeon)."]}